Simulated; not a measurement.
{"formula": "LaRu2Al3", "space_group": "Cmcm", "property": "Mössbauer parameters", "of": {"nucleus": "99Ru"}, "method": {"name": "r²SCAN", "program": "dft", "known_error": "In our tests its isomer shifts missed 11 measured ones by 0.06 mm/s on average, of a range of 1.9."}, "notes": ["The parameters are for atoms at rest. Velocities are for the γ ray of 89.4 keV. The coupling is eQVzz, for the excited level's tabulated quadrupole moment Q of +231 mb (Stone, IAEA, INDC(NDS)-0833, 2021).", "The isomer shift is against Ru metal, from the density at the nucleus by a straight line that is fitted to the measured shifts of 11 sites. Four of those are complex ions, which we calculated in salts of our own choice. We haven't compared this nucleus's calculated couplings with measured ones."], "structure": {"cell": {"a": 10.003, "b": 7.784, "c": 5.72}, "sites": [["La", "4c", 0, 0.1539, 0.25], ["Ru", "8e", 0.2969, 0, 0], ["Al", "4c", 0, 0.5521, 0.25], ["Al", "8g", 0.1932, 0.7773, 0.25]], "relaxed_in": "r²SCAN", "starting_structure": "a calculated one from the Alexandria database"}, "values": {"sites": {"Ru": {"isomer_shift_mm_per_s": -0.26, "quadrupole_coupling_mm_per_s": -1.03, "Vzz_1e21_V_per_m2": -13.3, "asymmetry": 0.11, "Vzz_axis": "along c"}}}, "ground_state": {"method": "r²SCAN", "program": "dft", "energy_above_hull_meV_per_atom": 88, "magnetic_order": "none"}, "notes_on_the_results": {"notes": ["By Löwdin's projections, Ru's d orbitals hold 7.61 electrons, and dxy + dx²−y² − (dxz + dyz)/2 − dz² is +0.14, with z along the axis of Vzz. These counts move charge from anions to cations, so they compare only between sites with like neighbours, and to about 0.03 electron. A positive imbalance makes Vzz more positive, but uneven p orbitals, which aren't counted, often outweigh it."]}, "run_times": {"this_property": ["r²SCAN single point with electric field gradients, 2 runs (12 atoms): 9 s (420 k-points) and 13 s (900 k-points) on 16 vCPUs (AMD EPYC).", "r²SCAN single point (12 atoms, 420 k-points): 10 s on 16 vCPUs (AMD EPYC).", "Together these used 8.5 vCPU-minutes."]}}